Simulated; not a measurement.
{"formula": "Ba2CaF6", "space_group": "Immm", "property": "electric field gradients and quadrupole couplings", "method": {"name": "r²SCAN", "program": "dft", "known_error": "In our tests on 74 crystals, 83 quadrupole couplings of various elements lay typically 10% from the measured ones, and within 25% four times in five, though small ones can be far off."}, "notes": ["The gradients are for atoms at rest. Vzz is the tensor's principal value of largest size. A coupling is the size of eQVzz/h, for the isotope's tabulated quadrupole moment Q (Stone, IAEA, INDC(NDS)-0833, 2021). A site's number counts its element's sites in the structure's order.", "The remaining notes are on the crystal's structure and ground state.", "The gap of a halide in r²SCAN is typically 25 to 35% too narrow, by our tests."], "caution": "Some of these results are doubtful; see the notes after them.", "values": {"sites": {"Ba": {"Vzz_1e21_V_per_m2": -3.14, "asymmetry": 0.22, "Vzz_axis": "along b", "isotope": "137Ba", "quadrupole_coupling_size_MHz": 17.9, "highest_NQR_line_MHz": 9.03}, "Ca": {"Vzz_1e21_V_per_m2": -1.17, "asymmetry": 0.28, "isotope": "43Ca", "quadrupole_coupling_size_MHz": 1.15, "highest_NQR_line_MHz": 0.245}, "F1": {"Vzz_1e21_V_per_m2": 1.32, "asymmetry": 0.84}, "F2": {"Vzz_1e21_V_per_m2": 1.06, "asymmetry": 0.38}}}, "structure": {"cell": {"a": 4.219, "b": 5.993, "c": 12.493}, "sites": [["Ba", "4i", 0, 0, 0.3368], ["Ca", "2a", 0, 0, 0], ["F", "4h", 0, 0.278, 0.5], ["F", "8l", 0, 0.2347, 0.1536]], "relaxed_in": "r²SCAN", "starting_structure": "a calculated one from the Alexandria database"}, "ground_state": {"method": "r²SCAN", "program": "dft", "energy_above_hull_meV_per_atom": 43, "magnetic_order": "none"}, "notes_on_the_results": {"notes": ["Where the asymmetry is near 1, Vzz's sign and axis say little."]}, "run_times": {"this_property": ["r²SCAN single point with electric field gradients (9 atoms, 243 k-points): 10 s on 4 vCPUs (AMD EPYC)."]}}